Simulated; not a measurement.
{"formula": "YMn2Al9", "space_group": "P6/mmm", "property": "relaxed structure and formation energy", "method": {"name": "r²SCAN", "program": "dft", "known_error": "On magnetic metals in our tests, it missed measured formation enthalpies by 0.08 eV per atom and volumes by 2% on average. Its competing phases and elements may have used any of our builds. Put on one zero, their energies agreed within 0.13 meV per atom in nine of ten, but about one magnetic run in fifty ended in another state."}, "notes": ["The hull is built from a list of measured and predicted phases of these elements, in the same method. Most of those were relaxed by a learned potential and then loosely by DFT, which in a few left the potential's cell as it was.", "In our tests the cohesive energies of 22 transition metals missed by 0.4 eV per atom on average, and a compound carries its elements' errors in proportion.", "The states at the Fermi level are averaged over about 0.1 eV.", "A label such as Al1 counts that element's sites, in the structure's order.", "The formation energy is relative to hcp Y (ferromagnetic in r²SCAN, unlike the real metal; the moments lower that metal by about 40 meV per Y atom), antiferromagnetic δ-Mn (lower in r²SCAN than its usual form) and fcc Al.", "Our list of phases has no other structure of this formula, so none was compared.", "r²SCAN can give a metal moments that are too large, or that the real one lacks, and can choose the wrong order."], "caution": "Some of these results are doubtful; see the notes after them.", "values": {"formation_energy_eV_per_atom": -0.181, "energy_above_hull_meV_per_atom": 125, "cohesive_energy_eV_per_atom": 3.76, "band_gap_eV": 0.0, "states_at_fermi_level_per_eV_per_atom": 0.34, "unenhanced_sommerfeld_coefficient_mJ_per_K2_per_mol_of_atoms": 0.8, "density_g_per_cm3": 3.74, "volume_Å3_per_atom": 16.34, "magnetic_order": "ferrimagnetic", "kind_of_order_is_decided_in_this_method": false, "net_moment_μB_per_formula_unit": 0.33, "dimensions_of_bonding": 3, "is_polar": false, "nearest_neighbours_Å": {"Mn–Al": 2.5, "Y–Y": 3.02}, "neighbours": {"Y": "2 Y at 3.02 Å and 12 Al at 3.20 Å", "Mn": "9 Al (3 at 2.50 and 6 at 2.65 Å) and 2 Mn at 3.02 Å", "Al1": "2 Mn at 2.50 Å (180° apart) and 10 Al (8 at 2.80 and 2 at 3.02 Å) [cuboctahedron]", "Al2": "2 Mn at 2.65 Å, 8 Al (4 at 2.80, 2 at 2.82 and 2 at 3.02 Å) and 2 Y at 3.20 Å [anticuboctahedron]"}, "lowest_mixture_of_other_formulas": [{"formula": "Mn3Al10", "space_group": "P6_3/mmc", "share_of_atoms": 0.542, "formation_energy_eV_per_atom": -0.214, "structure_is_from": "the Materials Project"}, {"formula": "YAl3", "space_group": "P6_3/mmc", "share_of_atoms": 0.278, "formation_energy_eV_per_atom": -0.468, "structure_is_from": "the Materials Project"}, {"formula": "YMn3Al9", "space_group": "C2/m", "share_of_atoms": 0.181, "formation_energy_eV_per_atom": -0.332, "structure_is_by_analogy": true}], "energy_above_that_mixture_meV_per_atom": 125}, "structure": {"cell": {"a": 8.657, "c": 3.021}, "sites": [["Y", "1a", 0, 0, 0], ["Mn", "2c", "1/3", "2/3", 0], ["Al", "3f", 0.5, 0, 0], ["Al", "6m", 0.1883, 0.3766, 0.5]], "relaxed_in": "r²SCAN", "before_relaxation": {"source": "a guess, made by putting other elements into a structure that a learned potential had relaxed, and scaling its cell", "space_group": "P6/mmm", "cell": {"a": 7.868, "c": 3.93}, "sites": [["Y", "1a", 0, 0, 0], ["Mn", "2c", "1/3", "2/3", 0], ["Al", "3f", 0.5, 0, 0], ["Al", "6m", 0.2139, 0.4278, 0.5]]}}, "notes_on_the_results": {"notes": ["DFT reaches this structure both by itself and after a learned potential has taken the relaxation's first steps. No distortion of lower symmetry was looked for, except any that an order of spins or orbitals brings, so the crystal may be unstable against one.", "The crystal's relaxation moved far from the starting structure.", "The magnetic order is undecided, since the runs disagree on how the lowest states rank."]}, "run_times": {"relaxation_and_ground_state": ["The learned potential PET-OMat, first guess at the structure, which DFT may not use (12 atoms): 6 s on 4 vCPUs (AMD EPYC).", "r²SCAN single point, 26 runs (12 atoms): from 9 s (63 k-points, spin-polarised) to 34 s (300 k-points, spin-polarised, light settings) on 4 vCPUs (AMD EPYC), summing to 7.4 min.", "r²SCAN single point, 41 runs (spin-polarised): from 7 s (12 atoms, 468 k-points, light settings) to 74 s (24 atoms, 288 k-points) on 16 vCPUs (AMD EPYC), summing to 13 min.", "r²SCAN relaxation, 25 runs (spin-polarised): from 10 s (12 atoms, 300 k-points, 2 steps) to 77 s (24 atoms, 252 k-points, 5 steps) on 16 vCPUs (AMD EPYC), summing to 11 min.", "r²SCAN single point with band energies (24 atoms, 288 k-points, bands at 140 k-points, spin-polarised): 64 s on 16 vCPUs (AMD EPYC).", "Together these used 7.2 vCPU-hours."]}}